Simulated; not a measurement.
{"series": "Responses to fields and strains: HfO2 with 2n Gd on cation sites and n anion vacancies, in a cell of 32 formula units, stress-free", "what_changes": "the number n", "about": "These values are gathered from the members' own records, and the series may have further members that aren't given here. A pair of members is compared in the methods that have both. The methods disagree on it if two put it in opposite orders, each by more than any stated margin, and it's otherwise too close to tell if one is within that margin. Signs are counted likewise. A percentage is null where the mean size is within the margin. Agreement between methods doesn't show that they're right.", "quantities": [{"quantity": "the polar phase's mean static permittivity", "methods_and_checks": ["DFT, for one domain at 0 K, from structures that the learned potential PET-MAD proposed. Each functional has its own relaxations. Against measurements, the static permittivity of stress-free cells in r²SCAN+rVV10 had errors of −31 to +145% (8 values) in HfO2 and its alloys and −11 to +27% (6 values) in ZrO2 and its alloys."], "members": [{"member": "n = 0 (Hf32O64)", "r²SCAN+rVV10": 20.9, "r²SCAN": 21.6, "PBEsol": 22.3, "LDA": 21.1, "HSE06": 20.8}, {"member": "n = 1 (Hf30Gd2O63)", "r²SCAN+rVV10": 21.2, "r²SCAN": 21.9, "PBEsol": 22.6, "LDA": 21.4, "HSE06": 21.2}, {"member": "n = 2 (Hf28Gd4O62)", "r²SCAN+rVV10": 22.1, "r²SCAN": 22.4, "PBEsol": 23.7, "LDA": 22.7, "HSE06": 21.9}], "agreement": {"margin": 0.2, "all methods": {"on_each_member's_sign": {"agree": 3, "disagree": 0}, "on_each_pair's_order": {"agree": 3, "disagree": 0}}, "r²SCAN against r²SCAN+rVV10": {"on_each_member's_sign": {"agree": 3, "disagree": 0}, "on_each_pair's_order": {"agree": 3, "disagree": 0}, "mean_difference": 0.567, "mean_absolute_difference_as_percent_of_the_mean_size": 2.6, "mean_absolute_difference_in_changes_between_members_as_percent_of_their_mean_size": 33.3}, "PBEsol against r²SCAN+rVV10": {"on_each_member's_sign": {"agree": 3, "disagree": 0}, "on_each_pair's_order": {"agree": 3, "disagree": 0}, "mean_difference": 1.47, "mean_absolute_difference_as_percent_of_the_mean_size": 6.9, "mean_absolute_difference_in_changes_between_members_as_percent_of_their_mean_size": 16.7}, "LDA against r²SCAN+rVV10": {"on_each_member's_sign": {"agree": 3, "disagree": 0}, "on_each_pair's_order": {"agree": 3, "disagree": 0}, "mean_difference": 0.333, "mean_absolute_difference_as_percent_of_the_mean_size": 1.6, "mean_absolute_difference_in_changes_between_members_as_percent_of_their_mean_size": 33.3}, "HSE06 against r²SCAN+rVV10": {"on_each_member's_sign": {"agree": 3, "disagree": 0}, "on_each_pair's_order": {"agree": 3, "disagree": 0}, "mean_difference": -0.1, "mean_absolute_difference_as_percent_of_the_mean_size": 0.5, "mean_absolute_difference_in_changes_between_members_as_percent_of_their_mean_size": 16.7}}}, {"quantity": "the polar phase's e33, in C/m²", "methods_and_checks": ["DFT, for one domain at 0 K, from structures that the learned potential PET-MAD proposed. Each functional has its own relaxations. Signs are for an axis along the polarisation, as counted from the fluorite structure. This quantity wasn't checked against measurements in HfO2 or ZrO2."], "members": [{"member": "n = 0 (Hf32O64)", "r²SCAN+rVV10": -1.4, "r²SCAN": -1.27, "PBEsol": -1.34, "LDA": -1.47, "HSE06": -1.3}, {"member": "n = 1 (Hf30Gd2O63)", "r²SCAN+rVV10": -1.42, "r²SCAN": -1.29, "PBEsol": -1.33, "LDA": -1.47, "HSE06": -1.27}, {"member": "n = 2 (Hf28Gd4O62)", "r²SCAN": -0.78, "PBEsol": -0.71, "LDA": -0.88, "HSE06": -0.73}]}, {"quantity": "the polar phase's d33 with its plane clamped, in pm/V", "methods_and_checks": ["DFT, for one domain at 0 K, from structures that the learned potential PET-MAD proposed. Each functional has its own relaxations. Signs are for an axis along the polarisation, as counted from the fluorite structure. This quantity wasn't checked against measurements in HfO2 or ZrO2."], "members": [{"member": "n = 0 (Hf32O64)", "r²SCAN+rVV10": -3.42, "r²SCAN": -3.1, "PBEsol": -3.42, "LDA": -3.64, "HSE06": -3.11}, {"member": "n = 1 (Hf30Gd2O63)", "r²SCAN+rVV10": -3.72, "r²SCAN": -3.34, "PBEsol": -3.61, "LDA": -3.86, "HSE06": -3.25}, {"member": "n = 2 (Hf28Gd4O62)", "r²SCAN": -1.91, "PBEsol": -1.59, "LDA": -2.09, "HSE06": -1.72}]}, {"quantity": "the tetragonal phase's mean static permittivity", "methods_and_checks": ["DFT, for one domain at 0 K, from structures that the learned potential PET-MAD proposed. Each functional has its own relaxations. Against measurements, the static permittivity of stress-free cells in r²SCAN+rVV10 had errors of −31 to +145% (8 values) in HfO2 and its alloys and −11 to +27% (6 values) in ZrO2 and its alloys."], "members": [{"member": "n = 0 (Hf32O64)", "r²SCAN+rVV10": 79.6, "r²SCAN": 122.1, "PBEsol": 85.4, "LDA": 56.2, "HSE06": 81.3}, {"member": "n = 1 (Hf30Gd2O63)", "note": "In r²SCAN and HSE06 the tetragonal cell has distorted with the cell's own period, and only 23% of the Hf and Zr that could have eight bonds keep them. That can halve its permittivity. The other methods are in a less distorted form. In r²SCAN+rVV10 the tetragonal cell would deform if it were wholly free, so its permittivity is only that of a held cell. The other methods weren't tested for that.", "PBEsol": 61.6, "LDA": 42.1, "HSE06": 27.1}, {"member": "n = 2 (Hf28Gd4O62)", "note": "In every method the tetragonal cell has distorted with the cell's own period, and only 33 to 67% of the Hf and Zr that could have eight bonds keep them. That can halve its permittivity. In r²SCAN+rVV10 the tetragonal cell would deform if it were wholly free, so its permittivity is only that of a held cell. The other methods weren't tested for that.", "PBEsol": 40.2, "LDA": 32.7, "HSE06": 29.3}]}, {"quantity": "the monoclinic phase's mean static permittivity", "methods_and_checks": ["DFT, for one domain at 0 K, from structures that the learned potential PET-MAD proposed. Each functional has its own relaxations. Against measurements, the static permittivity of stress-free cells in r²SCAN+rVV10 had errors of −31 to +145% (8 values) in HfO2 and its alloys and −11 to +27% (6 values) in ZrO2 and its alloys."], "members": [{"member": "n = 0 (Hf32O64)", "r²SCAN+rVV10": 17.3, "r²SCAN": 17.6, "PBEsol": 18.2, "LDA": 17.5, "HSE06": 17.0}, {"member": "n = 1 (Hf30Gd2O63)", "r²SCAN+rVV10": 17.1, "r²SCAN": 17.5, "PBEsol": 18.1, "LDA": 17.2, "HSE06": 16.9}, {"member": "n = 2 (Hf28Gd4O62)", "r²SCAN+rVV10": 17.3, "r²SCAN": 17.8, "PBEsol": 18.3, "LDA": 17.4, "HSE06": 17.1}], "agreement": {"margin": 0.2, "all methods": {"on_each_member's_sign": {"agree": 3, "disagree": 0}, "on_each_pair's_order": {"agree": 0, "disagree": 0, "too_close_to_tell": 3}}, "r²SCAN against r²SCAN+rVV10": {"on_each_member's_sign": {"agree": 3, "disagree": 0}, "on_each_pair's_order": {"agree": 0, "disagree": 0, "too_close_to_tell": 3}, "mean_difference": 0.4, "mean_absolute_difference_as_percent_of_the_mean_size": 2.3, "mean_absolute_difference_in_changes_between_members_as_percent_of_their_mean_size": null}, "PBEsol against r²SCAN+rVV10": {"on_each_member's_sign": {"agree": 3, "disagree": 0}, "on_each_pair's_order": {"agree": 0, "disagree": 0, "too_close_to_tell": 3}, "mean_difference": 0.967, "mean_absolute_difference_as_percent_of_the_mean_size": 5.6, "mean_absolute_difference_in_changes_between_members_as_percent_of_their_mean_size": null}, "LDA against r²SCAN+rVV10": {"on_each_member's_sign": {"agree": 3, "disagree": 0}, "on_each_pair's_order": {"agree": 0, "disagree": 0, "too_close_to_tell": 3}, "mean_difference": 0.133, "mean_absolute_difference_as_percent_of_the_mean_size": 0.8, "mean_absolute_difference_in_changes_between_members_as_percent_of_their_mean_size": null}, "HSE06 against r²SCAN+rVV10": {"on_each_member's_sign": {"agree": 3, "disagree": 0}, "on_each_pair's_order": {"agree": 0, "disagree": 0, "too_close_to_tell": 3}, "mean_difference": -0.233, "mean_absolute_difference_as_percent_of_the_mean_size": 1.4, "mean_absolute_difference_in_changes_between_members_as_percent_of_their_mean_size": null}}}]}